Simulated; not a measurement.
{"formula": "C9H3Cl3N4O5", "space_group": "P2_1", "property": "Bader charges", "method": {"name": "r²SCAN+rVV10, with Bader's analysis of the density", "program": "our DFT code", "known_error": "In our tests on over 100 crystals, our DFT code's and VASP's mean charges of an element differed by 0.01 e in the median, and by about 0.3 e at most, in perchlorates, where our DFT code's match a calculation with all the electrons."}, "notes": ["Sites are numbered by element in the order of the structure's list, and are given only where an element's atoms differ by 0.05 e or more.", "A Bader charge is not an oxidation state: in a salt it's usually smaller, and in an alloy it also counts how the atoms share the space.", "Our own script averages the atoms' charges, and gives any maximum of the density on a bond between two like atoms of a non-metal or metalloid to those atoms.", "The remaining notes are on the crystal's structure and ground state.", "In a crystal of molecules, the gap in r²SCAN+rVV10 was typically 35 to 45% narrower than by G₀W₀ in our tests."], "values": {"mean_charges_e": {"C": 0.39, "H": 0.16, "O": -0.53, "N": -0.24, "Cl": -0.12}, "charges_of_unlike_sites_e": {"C1": 0.04, "C2": 0.24, "C3": 1.32, "C4": 0.42, "C5": 1.07, "C6": 0.07, "C7": 0.06, "C8": 0.04, "C9": 0.24, "O1": -0.46, "O2": -0.46, "O3": -0.76, "O4": -0.48, "O5": -0.49, "N1": -1.21, "N2": 0.39, "N3": -0.54, "N4": 0.39}, "mean_basin_volumes_Å3": {"C": 8.8, "H": 5.3, "O": 15.8, "N": 11.1, "Cl": 27.2}}, "structure": {"cell": {"a": 5.319, "b": 10.477, "c": 11.17, "beta": 100.88}, "sites": [["C", "2a", 0.0082, 0, 0.4334], ["C", "2a", 0.0072, 0.5596, 0.4576], ["C", "2a", 0.0509, 0.3378, 0.9066], ["C", "2a", 0.0723, 0.7419, 0.0229], ["C", "2a", 0.1705, 0.4587, 0.7821], ["C", "2a", 0.179, 0.5258, 0.6688], ["C", "2a", 0.2009, 0.6438, 0.4452], ["C", "2a", 0.3768, 0.6108, 0.6607], ["C", "2a", 0.3832, 0.6669, 0.5491], ["H", "2a", 0.1613, 0.9335, 0.4279], ["H", "2a", 0.2093, 0.6888, 0.3588], ["H", "2a", 0.4755, 0.1322, 0.2612], ["O", "2a", 0.1705, 0.0843, 0.7457], ["O", "2a", 0.2361, 0.2687, 0.3715], ["O", "2a", 0.2638, 0.3942, 0.965], ["O", "2a", 0.3598, 0.9567, 0.6386], ["O", "2a", 0.3984, 0.2964, 0.5628], ["N", "2a", 0.0179, 0.8727, 0.2059], ["N", "2a", 0.1886, 0.0314, 0.6503], ["N", "2a", 0.3444, 0.4746, 0.8811], ["N", "2a", 0.4016, 0.2511, 0.4618], ["Cl", "2a", 0.1745, 0.8203, 0.8989], ["Cl", "2a", 0.1643, 0.1258, 0.0352], ["Cl", "2a", 0.3337, 0.6701, 0.1196]], "relaxed_in": "r²SCAN+rVV10", "starting_structure": "a measured one from the Crystallography Open Database"}, "ground_state": {"method": "r²SCAN+rVV10", "program": "our DFT code", "energy_above_hull_meV_per_atom": 530, "magnetic_order": "none"}, "run_times": {"this_property": ["Our DFT code, r²SCAN+rVV10 single point with Bader charges (48 atoms, 72 k-points): 50 s on 16 vCPUs (Intel Xeon)."]}}